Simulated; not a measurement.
{"formula": "C12H14Cl2O4", "space_group": "C2/c", "property": "band gap", "method": {"name": "HSE06, without phonons or spin–orbit coupling, but for the values that name the coupling", "program": "dft", "known_error": ""}, "notes": ["Coordinates of k are in the reciprocal axes of the conventional cell."], "caution": "The crystal's structure or ground state is in some doubt; see the notes after the results.", "structure": {"cell": {"a": 9.629, "b": 14.853, "c": 9.802, "beta": 112.91}, "sites": [["C", "8f", 0.0036, 0.0953, 0.4741], ["C", "8f", 0.0877, 0.0591, 0.9494], ["C", "8f", 0.0983, 0.0305, 0.4288], ["C", "8f", 0.1228, 0.3771, 0.4214], ["C", "8f", 0.1236, 0.3574, 0.6759], ["C", "8f", 0.2167, 0.3613, 0.5834], ["H", "8f", 0.0423, 0.3222, 0.3802], ["H", "8f", 0.0602, 0.4402, 0.407], ["H", "8f", 0.0445, 0.3014, 0.6379], ["H", "8f", 0.0593, 0.4196, 0.6635], ["H", "8f", 0.191, 0.3799, 0.3548], ["H", "8f", 0.1939, 0.3472, 0.7926], ["H", "8f", 0.2126, 0.1982, 0.3993], ["O", "8f", 0, 0.1747, 0.4415], ["O", "8f", 0.1816, 0.0603, 0.3581], ["Cl", "8f", 0.1898, 0.1354, 0.8949]], "relaxed_in": "r²SCAN+rVV10", "starting_structure": "a measured one from the Crystallography Open Database"}, "values": {"band_gap_eV": 2.47, "gap_type": "direct", "valence_top_at": "zone-boundary point k = (0.5, 0.5, 0)", "conduction_bottom_at": "zone-boundary point k = (0.5, 0.5, 0)", "least_direct_gap_eV": 2.47, "band_gap_with_spin_orbit_eV": 2.47}, "ground_state": {"method": "r²SCAN+rVV10", "program": "dft", "energy_above_hull_meV_per_atom": 267, "band_gap_eV": 1.6, "magnetic_order": "none"}, "notes_on_the_results": {"notes": ["The valence bands are as high at a point near k = (0.5, 0, 0.09), to within 0.01 eV.", "The conduction bands are as low at the zone-boundary point k = (0, 1, 0), to within 0.01 eV.", "Spin–orbit coupling doesn't change the gap in r²SCAN on this structure, and so is taken not to change HSE06's.", "The remaining notes are on the crystal's structure and ground state.", "Its volume ends 8% smaller and its cell's a ends 6% shorter than in the measured structure from which it began. The calculation leaves out thermal and zero-point expansion."]}, "run_times": {"this_property": ["HSE06 single point with band energies (64 atoms, 3×3×3 k-mesh, bands at 7 k-points): 24 s on 32 vCPUs (AMD EPYC).", "r²SCAN single point, 2 runs (64 atoms): 8 s (3×3×3 k-mesh) and 15 s (64 k-points) on 16 vCPUs (AMD EPYC).", "r²SCAN single point with band energies, 2 runs (64 atoms, 3×3×3 k-mesh): 18 s (bands at 44 k-points) and 21 s (bands at 57 k-points) on 16 vCPUs (AMD EPYC).", "r²SCAN+SOC single point with band energies (64 atoms, 3×3×3 k-mesh, with a search for the band edges over many further k-points): 44 s on 16 vCPUs (AMD EPYC).", "Together these used 41 vCPU-minutes.", "Of these, the runs added for a study of the band edges with spin–orbit coupling (methods run: r²SCAN, r²SCAN+SOC) used 28 vCPU-minutes.", "A calculation may also rest on runs that weren't added for it."]}}